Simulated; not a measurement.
{"formula": "MgNiCo5O12", "space_group": "P1", "property": "one free layer's structure and bands, and the energy to peel it off the crystal", "method": {"name": "r²SCAN+U+rVV10 (U = 2.4 eV on Ni and 2.3 eV on Co), with HSE06 for the gap that is marked so", "program": "dft", "known_error": "Layers with moments or a Hubbard U are all but untested against measurement, and in our tests of r²SCAN+rVV10 on others its exfoliation energies lay within the wide scatter of measurements for three crystals and 35% under the one measurement for a fourth, the gaps of 11 monolayers were on average a fifth narrower than tunnelling spectra give on a substrate (which itself narrows them), and the ionisation energies of three dichalcogenides were within 0.15 eV of the usual values on a substrate, so that with the narrow gaps their affinities came out 0.4 to 0.6 eV too large, while wide-gap BN's ionisation energy was 1.5 eV too small. Those tests were all without HSE06."}, "notes": ["The layer's gap and levels depend on the Hubbard U, and on the program: in our tests on three such layers, two programs' gaps differed by 0.03 to 0.5 eV.", "The layer's values leave out spin–orbit coupling.", "The free layer keeps the order of spins that it has within the crystal, and no other was tried.", "The shortest contact between the crystal's layers is O–O.", "The layer was relaxed with about 14 Å of vacuum between its images, keeping its symmetry, and wasn't tested for distortions or unstable vibrations. Its cell is converged to about 0.3% by its stress, with any steps made between relaxations in fixed cells.", "The space group and the ground state are the bulk crystal's, as are the sizes of the errors in the later notes, though their warnings about the method hold for the layer too.", "The remaining notes are on the crystal's structure and ground state.", "In our tests on oxides, the gap in r²SCAN with a U missed measured ones by 0.5 eV on average, and was about as often too wide as too narrow.", "r²SCAN+U+rVV10 can choose the wrong magnetic order, or give one to a crystal that really has none.", "With a U, an order of the d orbitals can distort a crystal far more than it really does."], "caution": "The crystal's structure or ground state is in some doubt; see the notes after the results.", "values": {"exfoliation_energy_meV_per_Å2": 25.5, "exfoliation_energy_meV_per_atom": 27, "layer_band_gap_eV": 1.5, "layer_band_gap_hse06_eV": 2.52, "layer_ionisation_energy_eV": 8.65, "layer_electron_affinity_eV": 7.15, "layer_magnetic_order": "antiferromagnetic", "layer_thickness_between_outermost_nuclei_Å": 6.74, "layer_strain_when_freed_percent": 0.0, "layer_spacing_in_the_crystal_Å": 9.2, "shortest_contact_between_layers_Å": 2.93}, "structure": {"free_layer": {"layer_group_in_its_standard_setting": "p1", "cell": {"a": 4.825, "b": 8.349, "gamma": 90.07}, "columns": ["element", "x", "y", "height_Å", "moment_within_its_sphere_μB"], "atoms": [["Mg", 0.0068, 0.0046, 0.025, 0.0], ["Mg", 0.5068, 0.5046, 0.025, 0.0], ["Ni", 0.3368, 0.3378, 2.426, 0.03], ["Ni", 0.8368, 0.8378, 2.426, -0.03], ["Co", 0.0058, 0.0042, -2.566, -0.96], ["Co", 0.5058, 0.5042, -2.566, 0.96], ["Co", 0.0059, 0.6712, -2.401, -1.04], ["Co", 0.5059, 0.1712, -2.401, 1.04], ["Co", 0.0054, 0.3377, -2.385, -0.01], ["Co", 0.5054, 0.8377, -2.385, 0.01], ["Co", 0.3387, 0.0052, 2.438, 0.0], ["Co", 0.8387, 0.5051, 2.438, 0.0], ["Co", 0.3363, 0.6731, 2.466, 0.99], ["Co", 0.8363, 0.1731, 2.466, -0.99], ["O", 0.1754, 0.8321, -3.368, 0.03], ["O", 0.6754, 0.3322, -3.368, -0.03], ["O", 0.1625, 0.5063, -3.362, 0.02], ["O", 0.6624, 0.0063, -3.362, -0.02], ["O", 0.1787, 0.1747, -3.358, -0.04], ["O", 0.6787, 0.6747, -3.358, 0.04], ["O", 0.3449, 0.6623, -1.431, -0.01], ["O", 0.8449, 0.1623, -1.431, 0.01], ["O", 0.3232, 0.0056, -1.43, 0.01], ["O", 0.8232, 0.5056, -1.43, -0.01], ["O", 0.3494, 0.3451, -1.427, -0.03], ["O", 0.8494, 0.8451, -1.427, 0.03], ["O", 0.1638, 0.8417, 1.429, -0.01], ["O", 0.1829, 0.5054, 1.429, -0.02], ["O", 0.6638, 0.3417, 1.429, 0.01], ["O", 0.6829, 0.0054, 1.429, 0.02], ["O", 0.1638, 0.1694, 1.435, 0.02], ["O", 0.6637, 0.6694, 1.435, -0.02], ["O", 0.0051, 0.6744, 3.367, 0.01], ["O", 0.5051, 0.1744, 3.367, -0.01], ["O", 0.0, 0.0039, 3.368, 0.06], ["O", 0.0066, 0.3372, 3.368, 0.0], ["O", 0.5, 0.5039, 3.368, -0.06], ["O", 0.5066, 0.8373, 3.368, 0.0]], "relaxed_in": "r²SCAN+U+rVV10 (U = 2.4 eV on Ni and 2.3 eV on Co)"}, "bulk_crystal": {"cell": {"a": 4.819, "b": 4.824, "c": 9.338, "alpha": 85.04, "beta": 80.08, "gamma": 60.05}, "sites": [["Mg", "1a", 0, 0, 0], ["Ni", "1a", 0.5764, 0.003, 0.2605], ["Co", "1a", 0.0924, 0.001, 0.7185], ["Co", "1a", 0.2452, 0.6684, 0.2618], ["Co", "1a", 0.4188, 0.3349, 0.7382], ["Co", "1a", 0.7535, 0.6678, 0.7365], ["Co", "1a", 0.9096, 0.3388, 0.2649], ["O", "1a", 0.0484, 0.3198, 0.8419], ["O", "1a", 0.119, 0.6593, 0.6313], ["O", "1a", 0.2117, 0.3322, 0.3627], ["O", "1a", 0.2709, 0.0078, 0.1528], ["O", "1a", 0.3699, 0.6847, 0.842], ["O", "1a", 0.4642, 0.9987, 0.6328], ["O", "1a", 0.547, 0.6714, 0.3627], ["O", "1a", 0.6261, 0.3247, 0.152], ["O", "1a", 0.7356, 0.9981, 0.8423], ["O", "1a", 0.7798, 0.3465, 0.6322], ["O", "1a", 0.8717, 0.006, 0.3628], ["O", "1a", 0.9435, 0.6799, 0.1522]], "relaxed_in": "r²SCAN+U+rVV10 (U = 2.4 eV on Ni and 2.3 eV on Co)", "starting_structure": "a calculated one from the Materials Project"}}, "ground_state": {"method": "r²SCAN+U+rVV10", "program": "dft", "energy_above_hull_meV_per_atom": 139, "magnetic_order": "antiferromagnetic"}, "notes_on_the_results": {"notes": ["Whether the layer's gap is direct is left open, since its cell is nearly 6 copies of a smaller one.", "In HSE06, by the DFT code, at the same positions and without spin–orbit coupling, the layer's gap is 2.52 eV. If this gap lies between the filled and the empty d levels of Ni, HSE06 may overstate it, since in pyrite it sets such levels over 1 eV farther apart than GW does (Zhang and Jiang, 2021, Front. Chem. 9, 747972). The crystal's gap in HSE06 is 2.48 eV.", "The cell given is the layer's magnetic one, with 2 times the area of its chemical cell.", "Its electrons with a Hubbard U keep the orbitals that they fill in the crystal.", "The remaining notes are on the crystal's structure and ground state.", "The crystal's structure is within 0.1 Å of space group Cm.", "The crystal's relaxation began in space group Cm with 19 atoms in the primitive cell, and didn't keep that symmetry."]}, "run_times": {"this_property": ["r²SCAN+U+rVV10 single point, 9 runs (38 atoms, spin-polarised): from 35 s (45 k-points) to 57 s (15 k-points, cell with vacuum) on 16 vCPUs (AMD EPYC), summing to 6.4 min.", "r²SCAN+U+rVV10 relaxation in a fixed cell, 4 runs (38 atoms, 15 k-points, spin-polarised, cell with vacuum): from 69 s (4 steps) to 91 s (5 steps) on 16 vCPUs (AMD EPYC), summing to 5.3 min.", "r²SCAN+U+rVV10 single point with band energies, 2 runs (38 atoms, 15 k-points, spin-polarised, cell with vacuum): 2.4 min (bands at 28 k-points) and 3.9 min (bands at 53 k-points) on 16 vCPUs (AMD EPYC).", "HSE06 single point with band energies (38 atoms, 8 k-points, bands at 4 k-points, spin-polarised, cell with vacuum): 2.0 min on 32 vCPUs (AMD EPYC).", "HSE06 single point with band energies (38 atoms, 20 k-points, bands at 5 k-points, spin-polarised): 3.5 min on 16 vCPUs (AMD EPYC).", "Together these used 6.8 vCPU-hours."]}}